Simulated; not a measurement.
{"formula": "NbW7", "space_group": "P4/mmm", "property": "orbital make-up of the electronic states", "method": {"name": "r²SCAN, with Löwdin's projections of the states", "program": "our DFT code", "known_error": "In our tests on 61 crystals, our DFT code and VASP agreed within 0.05 eV on a centre and 1 point on a share nine times in ten, but another choice of orbitals often changes a share by 10 to 60% of itself, and typically moves a centre by 0.1 eV, or by 0.3 for an early metal's d and 0.7 for a metal's p."}, "notes": ["Our DFT code projects the states on free atoms' orbitals, made orthogonal by Löwdin's method, and our own script averages over energy, so counts and shares are approximate.", "A shell's centre is the mean energy of the middle 80% of its filled states, over all its element's atoms, and its marks are the means around their 10% and 90% points. Its count includes its share of the bonds, so a formally empty shell has one too.", "Energies are from the Fermi level, and states are counted down to −17 eV. A shell may have gaps between its marks, so its centre is a mean and needn't be a level. Weight in a distant band can pull a mark far out, and the centre too.", "Densities of states are of both spins, and are converged to about 5%, except beside narrow peaks and in dips. Those at the Fermi level are averaged over about 0.1 eV, so beside a steep edge they take in its tail.", "The rest of the states lies in shells that aren't named, such as most elements' outer s, or in no orbital, as between the atoms. Most metals' empty p shells aren't projected on, so their neighbours' counts and shares take in part of that weight.", "These states are calculated without spin–orbit coupling, which would split W 5d."], "values": {"filled_shells": {"Nb 4d": {"electrons_per_atom": 4.3, "centre_eV": -2.76, "lower_mark_eV": -5.2, "upper_mark_eV": -1.0}, "W 5d": {"electrons_per_atom": 4.9, "centre_eV": -2.96, "lower_mark_eV": -5.2, "upper_mark_eV": -1.2}}, "states_at_the_fermi_level_per_eV_per_atom": 0.32, "mean_states_per_eV_per_atom_in_ranges_from_the_fermi_level": {"−1.5 to 0 eV": 0.63, "−0.3 to 0 eV": 0.33, "0 to 0.3 eV": 0.35, "0 to 1.5 eV": 0.57}, "shares_at_the_fermi_level_percent": {"W 5d": 72, "Nb 4d": 11, "the rest": 17}, "states_at_the_fermi_level_per_eV_per_atom_of_its_element": {"Nb 4d": 0.28, "W 5d": 0.26}}, "structure": {"cell": {"a": 4.498, "c": 6.373}, "sites": [["Nb", "1a", 0, 0, 0], ["W", "1b", 0, 0, 0.5], ["W", "1c", 0.5, 0.5, 0], ["W", "1d", 0.5, 0.5, 0.5], ["W", "4i", 0, 0.5, 0.2521]], "relaxed_in": "r²SCAN", "starting_structure": "a calculated one from the Open Quantum Materials Database"}, "ground_state": {"method": "r²SCAN", "program": "our DFT code", "energy_above_hull_meV_per_atom": 2, "magnetic_order": "none"}, "notes_on_the_results": {"notes": ["Within 1.5 eV of the Fermi level the density of states, per eV and atom and averaged over about 0.1 eV, is highest (1.38) at the lower end of that range. Within 1.5 eV of the Fermi level it is lowest (0.32) at the Fermi level."]}, "run_times": {"this_property": ["Our DFT code, r²SCAN single point with density of states (8 atoms, 384 k-points, 2,475-point k-mesh for the density of states): 13 s on 16 vCPUs (AMD EPYC)."]}}